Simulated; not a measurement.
{"property": "hyperfine couplings of a paramagnetic defect, as ESR and ENDOR would see them", "host": "bixbyite In₂O₃", "formula": "In2O3", "defect": "Be on a site of In", "symbol": "Be_In", "charge": 1, "spin_S": "1", "lies_on": "site 2 of In's 2 kinds (6 O at a mean 2.19 Å in the crystal)", "method": "Every coupling is calculated by DFT, and not measured, in the plane-wave PAW program VASP 6.6.1 (a patched build), with the tensors as in Szász, Hornos, Marsman and Gali (Phys. Rev. B 88, 075202). Each is under its method's name: the screened hybrid HSE06; DD-PBE0, an unscreened hybrid with a share of 1/ε∞ = 0.232 of exact exchange (with ε∞ from r²SCAN in our DFT code); the meta-GGA r²SCAN; or the GGA PBEsol. With less exact exchange a trapped carrier tends to spread further. The cell has 160 sites, on r²SCAN's lattice from our DFT code, with the Γ point alone, a cutoff of 400 eV and the PAW files Be_sv, In_d and O. The starting structure and the spin came from an earlier search over sites, shapes and spins, in r²SCAN and HSE06 in our DFT code. HSE06 relaxed it at that spin, aiming at forces under 0.05 eV/Å. Each method was then made self-consistent at that one structure and spin, from HSE06's orbitals. The contact term includes VASP's perturbative term for the core's polarisation at O, which VASP finds with a GGA's potential in every method. It leaves out the frozen core's polarisation at In. No zero-field splitting is given, since this method can't give one for spins on heavier atoms or on separate anions. The calculation is scalar-relativistic, with no spin–orbit coupling, and so has no g shift and no orbital term. It has no vibrations either. Nuclear spins, moments and abundances are from EasySpin's table, after Stone (IAEA INDC(NDS)-0658 and 0650).", "lab_check": "For nuclei other than transition-metal guests' own, the method passed its check against 73 measured couplings of 45 centres: HSE06's median error in a coupling's size was 7%, with 65 within 30%. DD-PBE0's was 7%, r²SCAN's 10% and PBEsol's 19%. HSE06's median error in 16 measured quadrupole couplings' sizes was 8%, and 58 of 71 centres had the point group of their source's model. Signs weren't checked, and many of the measured values were read from abstracts or from others' tables. Another 8 measured centres have no finished calculation.", "known_error": "In tests in HSE06 on a few centres, the largest coupling of the atom with the most spin changed by up to 7% in a cell twice as large (5 centres, in SiC, AlN, Si₃N₄ and HfO₂), by up to 3% with a higher cutoff and finer grids (9 centres), and by under 1% when relaxed further (10). In the first two of those tests, weaker couplings changed by up to 11% and 6%. All of those were at the Γ point. For five more centres in smaller cells of InGaZnO₄, In₂O₃ and ZnO, three of them at a mean-value point, the higher cutoff and finer grids changed none by over 4%. In narrower gaps the spin reaches further, and the errors are larger: for Se⁺ in Si, in PBEsol, 512 sites on a mesh changed the nearest Si's coupling by about 20%, and a weaker one by over a factor of two. Each PAW file was tested on a few small radicals or free ions, against all-electron X2C in PySCF in the same functional, with the coupling's operator by our own code. Each isotope below has VASP's error in a for the worst test with s-like spin, and for the worst with pure p or d spin, whose a comes from polarisation alone, where there was such a test. Those errors are percentages of the all-electron HSE06 value, and a positive one lies on the side away from zero. With p or d spin, much of r²SCAN's and PBEsol's difference from HSE06 in a is this error in the core's treatment, so b and the atoms' spins compare the functionals more fairly. The field gradients weren't tested in that way. Quadrupole couplings of B, Zn, Ga, Ge and In may be somewhat off. Searching 61 defects again, with three times the random moves, found a lower state at 7 of their 183 stable charges (4%).", "definitions": "Couplings are for H = S·A·I, with the state's whole spin S, and include the sign of the isotope's magnetic moment. The isotropic part a is the contact term. The axial part b is half of the dipolar principal value of largest size, so an axial tensor has a + 2b along its axis and a − b across it. At g = 2, 28.0 MHz splits a line by 1 mT. Vzz is the electric field gradient's principal value of largest size, and η is |Vxx − Vyy|/|Vzz|. In the methods other than HSE06, b and Vzz are from the principal values whose axes lie nearest to HSE06's. An atom's spin is the net spin, in electrons, of all the space that is nearer to it than to any other atom, so a vacancy's is shared among its neighbours. The parts by angular momentum are those within its PAW sphere, which misses much of a diffuse orbital and can take in some of a neighbour's. Places are in Å from the defect's middle. They and the axes are in the Cartesian frame of the primitive cell below. A small v is a vacancy.", "notes": ["The search met a lower state, at this charge or another, in which the host had rearranged further or another defect had formed. That state wasn't taken as a start.", "The quadrupole coupling of Be may be somewhat too large, through its PAW file.", "In r²SCAN the a of Be is a little rough. "], "structure_in_HSE06": {"in_words": "One Be lies 0.84 Å from a 6-fold site of In, with 3 O at 1.59 to 1.66 Å.", "atoms_as_element_x_y_z_spin": ["Be 0.00 0.00 0.00 -0.01", "O 0.76 -1.20 -0.72 0.03", "O 0.72 0.61 1.30 0.03", "O -1.17 0.79 -0.89 0.04", "O -2.02 1.23 1.76 0.87", "O -1.99 -2.04 -0.88 0.86"]}, "spin_on_all_atoms_by_element": {"HSE06": {"Be": -0.01, "In": -0.05, "O": 2.05}, "DD-PBE0": {"Be": -0.01, "In": -0.05, "O": 2.05}, "r²SCAN": {"Be": -0.01, "In": -0.05, "O": 2.06}, "PBEsol": {"Be": 0.0, "In": -0.04, "O": 2.04}}, "isotopes": {"⁹Be": {"I": "3/2", "γ/2π_MHz/T": -5.983, "Q_barn": 0.0529, "natural_abundance_percent": 100.0, "tests_on_radicals": {"with s-like spin": {"all_electron_a_in_HSE06_MHz": -180, "VASP's_error_percent": {"HSE06": 0, "r²SCAN": -8, "PBEsol": 1}}, "VASP's_error_in_b_in_HSE06_percent": -4}}, "¹⁷O": {"I": "5/2", "γ/2π_MHz/T": -5.774, "Q_barn": -0.0256, "natural_abundance_percent": 0.038, "tests_on_radicals": {"with s-like spin": {"all_electron_a_in_HSE06_MHz": -275, "VASP's_error_percent": {"HSE06": 3, "r²SCAN": 15, "PBEsol": 6}}, "with pure p spin": {"all_electron_a_in_HSE06_MHz": -58.8, "VASP's_error_percent": {"HSE06": 5, "r²SCAN": 69, "PBEsol": 19}}, "VASP's_error_in_b_in_HSE06_percent": 2}}, "¹¹⁵In": {"I": "9/2", "γ/2π_MHz/T": 9.386, "Q_barn": 0.77, "natural_abundance_percent": 95.71, "tests_on_radicals": {"with s-like spin": {"all_electron_a_in_HSE06_MHz": 3007, "VASP's_error_percent": {"HSE06": -3, "r²SCAN": 0, "PBEsol": 1}}, "with pure p spin": {"all_electron_a_in_HSE06_MHz": -489, "VASP's_error_percent": {"HSE06": -3, "r²SCAN": 2, "PBEsol": -2}}, "VASP's_error_in_b_in_HSE06_percent": 0}}}, "about_the_shells": "No symmetry was imposed on the runs. The approximate point group has those of the crystal's operations that keep the nearby atoms within 0.07 Å (0.2 Å in a flexible network, if its bonds match), and the main spins and their couplings within 15%, in HSE06 or on a mesh if one was run. Spins and tensors are averaged over it, since the supercell and its k-point often have less symmetry than the defect. Where they split like nuclei by more than that, the group found is too low. A shell is the nuclei of one element that lie about as far from the defect's middle and whose principal values match within about 5% of the largest, by symmetry or by chance. Its values are their mean, and its place, neighbours and axis are those of one of them. Only the defect's own atoms, those with the most spin and the most strongly coupled are given, and none that lies nearly as close to the defect's image in the next cell. The values are for one frozen structure, whose spin can be gathered on fewer atoms than ESR finds. A real centre that hops or tunnels between like distortions shows their average, and one on another of the host's sites may differ.", "approximate_point_group": "C1", "shells": [{"nucleus": "⁹Be", "count": 1, "role": "the defect's own", "place_Å": "0.00 0.00 0.00", "from_the_nearest_atom_with_the_most_spin_Å": 2.95, "neighbours": "3 O at 1.59 to 1.66 Å", "spin_on_each_atom": {"HSE06": -0.005, "DD-PBE0": -0.005, "r²SCAN": -0.006, "PBEsol": -0.004}, "spin_in_its_sphere_in_HSE06": {"s": -0.001, "p": -0.002}, "isotropic_a_MHz": {"HSE06": 0.47, "DD-PBE0": 0.46, "r²SCAN": 0.38, "PBEsol": 0.32}, "axial_b_MHz": {"HSE06": 0.19, "DD-PBE0": 0.19, "r²SCAN": 0.17, "PBEsol": 0.14}, "principal_values_in_HSE06_MHz": [0.85, 0.31, 0.24], "axis_of_b_in_HSE06": "0.14 -0.65 0.74", "quadrupole_coupling_eQVzz/h_MHz": {"HSE06": 2.01, "DD-PBE0": 2.0, "r²SCAN": 1.91, "PBEsol": 1.92}, "η_in_HSE06": 0.12}, {"nucleus": "¹⁷O", "count": 2, "role": "the one with the most spin in HSE06", "place_Å": "-2.02 1.23 1.76", "neighbours": "3 In at 2.14 to 2.27 Å", "spin_on_each_atom": {"HSE06": 0.862, "DD-PBE0": 0.854, "r²SCAN": 0.761, "PBEsol": 0.608}, "spin_in_its_sphere_in_HSE06": {"s": 0.013, "p": 0.694}, "isotropic_a_MHz": {"HSE06": -25.3, "DD-PBE0": -24.4, "r²SCAN": -46.5, "PBEsol": -12.2}, "core's_part_of_a_in_HSE06_MHz": 55.2, "axial_b_MHz": {"HSE06": -63.8, "DD-PBE0": -63.3, "r²SCAN": -57.1, "PBEsol": -44.4}, "principal_values_in_HSE06_MHz": [-153, 38.6, 38.3], "axis_of_b_in_HSE06": "-0.61 0.63 0.48", "quadrupole_coupling_eQVzz/h_MHz": {"HSE06": -13.0, "DD-PBE0": -12.9, "r²SCAN": -10.9, "PBEsol": -7.1}, "η_in_HSE06": 0.07}, {"nucleus": "¹¹⁵In", "count": 1, "place_Å": "-2.81 2.16 0.00", "from_the_nearest_atom_with_the_most_spin_Å": 2.14, "neighbours": "6 O at 2.14 to 2.32 Å", "spin_on_each_atom": {"HSE06": -0.009, "DD-PBE0": -0.009, "r²SCAN": -0.01, "PBEsol": -0.008}, "spin_in_its_sphere_in_HSE06": {"s": -0.005, "p": -0.008, "d": -0.001}, "isotropic_a_MHz": {"HSE06": -63.2, "DD-PBE0": -62.5, "r²SCAN": -64.3, "PBEsol": -63.9}, "axial_b_MHz": {"HSE06": -1.4, "DD-PBE0": -1.38, "r²SCAN": -1.46, "PBEsol": -1.06}, "principal_values_in_HSE06_MHz": [-66.0, -62.9, -60.6], "quadrupole_coupling_eQVzz/h_MHz": {"HSE06": 55.1, "DD-PBE0": 55.5, "r²SCAN": 60.0, "PBEsol": 69.6}, "η_in_HSE06": 0.95}, {"nucleus": "¹¹⁵In", "count": 1, "place_Å": "-2.84 -2.95 0.90", "from_the_nearest_atom_with_the_most_spin_Å": 2.17, "neighbours": "6 O at 2.11 to 2.20 Å", "spin_on_each_atom": {"HSE06": -0.009, "DD-PBE0": -0.009, "r²SCAN": -0.009, "PBEsol": -0.007}, "spin_in_its_sphere_in_HSE06": {"s": -0.005, "p": -0.007, "d": -0.001}, "isotropic_a_MHz": {"HSE06": -60.0, "DD-PBE0": -59.6, "r²SCAN": -65.9, "PBEsol": -67.8}, "axial_b_MHz": {"HSE06": -1.78, "DD-PBE0": -1.78, "r²SCAN": -1.87, "PBEsol": -1.39}, "principal_values_in_HSE06_MHz": [-63.6, -58.8, -57.7], "axis_of_b_in_HSE06": "-0.07 -0.08 0.99", "quadrupole_coupling_eQVzz/h_MHz": {"HSE06": -156, "DD-PBE0": -155, "r²SCAN": -139, "PBEsol": -128}, "η_in_HSE06": 0.31}, {"nucleus": "¹¹⁵In", "count": 1, "place_Å": "-2.77 -0.35 -2.12", "from_the_nearest_atom_with_the_most_spin_Å": 2.24, "neighbours": "6 O at 2.14 to 2.32 Å", "spin_on_each_atom": {"HSE06": -0.005, "DD-PBE0": -0.005, "r²SCAN": -0.006, "PBEsol": -0.005}, "spin_in_its_sphere_in_HSE06": {"s": -0.003, "p": -0.005}, "isotropic_a_MHz": {"HSE06": -37.8, "DD-PBE0": -37.2, "r²SCAN": -39.4, "PBEsol": -41.5}, "axial_b_MHz": {"HSE06": -1.03, "DD-PBE0": -1.0, "r²SCAN": -1.01, "PBEsol": -0.81}, "principal_values_in_HSE06_MHz": [-39.8, -37.2, -36.3], "axis_of_b_in_HSE06": "-0.25 0.71 -0.66", "quadrupole_coupling_eQVzz/h_MHz": {"HSE06": 179, "DD-PBE0": 179, "r²SCAN": 169, "PBEsol": 174}, "η_in_HSE06": 0.91}, {"nucleus": "¹¹⁵In", "count": 1, "place_Å": "-0.24 1.82 2.96", "from_the_nearest_atom_with_the_most_spin_Å": 2.23, "neighbours": "6 O at 2.12 to 2.27 Å", "spin_on_each_atom": {"HSE06": -0.006, "DD-PBE0": -0.006, "r²SCAN": -0.006, "PBEsol": -0.005}, "spin_in_its_sphere_in_HSE06": {"s": -0.003, "p": -0.006, "d": -0.001}, "isotropic_a_MHz": {"HSE06": -37.0, "DD-PBE0": -36.5, "r²SCAN": -37.5, "PBEsol": -39.0}, "axial_b_MHz": {"HSE06": -1.26, "DD-PBE0": -1.24, "r²SCAN": -1.34, "PBEsol": -1.19}, "principal_values_in_HSE06_MHz": [-39.5, -36.3, -35.2], "axis_of_b_in_HSE06": "0.57 0.31 0.76", "quadrupole_coupling_eQVzz/h_MHz": {"HSE06": 130, "DD-PBE0": 129, "r²SCAN": 115, "PBEsol": 102}, "η_in_HSE06": 0.61}, {"nucleus": "¹¹⁵In", "count": 1, "place_Å": "-0.22 -2.57 -2.18", "from_the_nearest_atom_with_the_most_spin_Å": 2.25, "neighbours": "6 O at 2.11 to 2.25 Å", "spin_on_each_atom": {"HSE06": -0.005, "DD-PBE0": -0.005, "r²SCAN": -0.005, "PBEsol": -0.004}, "spin_in_its_sphere_in_HSE06": {"s": -0.003, "p": -0.005, "d": -0.001}, "isotropic_a_MHz": {"HSE06": -31.1, "DD-PBE0": -30.7, "r²SCAN": -31.5, "PBEsol": -32.9}, "axial_b_MHz": {"HSE06": -1.12, "DD-PBE0": -1.1, "r²SCAN": -1.18, "PBEsol": -1.02}, "principal_values_in_HSE06_MHz": [-33.4, -30.4, -29.6], "axis_of_b_in_HSE06": "-0.60 0.25 0.76", "quadrupole_coupling_eQVzz/h_MHz": {"HSE06": 161, "DD-PBE0": 160, "r²SCAN": 145, "PBEsol": 132}, "η_in_HSE06": 0.36}, {"nucleus": "¹⁷O", "count": 1, "place_Å": "-3.74 -3.98 -0.77", "from_the_nearest_atom_with_the_most_spin_Å": 2.62, "neighbours": "4 In at 2.16 to 2.29 Å", "spin_on_each_atom": {"HSE06": 0.096, "DD-PBE0": 0.1, "r²SCAN": 0.137, "PBEsol": 0.168}, "spin_in_its_sphere_in_HSE06": {"s": 0.003, "p": 0.089}, "isotropic_a_MHz": {"HSE06": -8.03, "DD-PBE0": -7.75, "r²SCAN": -11.5, "PBEsol": -5.29}, "core's_part_of_a_in_HSE06_MHz": 7.32, "axial_b_MHz": {"HSE06": -8.53, "DD-PBE0": -8.86, "r²SCAN": -11.6, "PBEsol": -13.3}, "principal_values_in_HSE06_MHz": [-25.1, 0.59, 0.4], "axis_of_b_in_HSE06": "0.67 0.73 -0.14", "quadrupole_coupling_eQVzz/h_MHz": {"HSE06": -1.26, "DD-PBE0": -1.29, "r²SCAN": -1.56, "PBEsol": -1.97}, "η_in_HSE06": 0.28}], "agreement_between_methods": {"about": "Each is against HSE06. The overlap is 1 − Σ|s − s′|/Σ(|s| + |s′|) over all atoms, and is 1 where their spins are the same. The counts and the mean are over the shells above that have a principal value of 5 MHz or more in HSE06, and the mean is of the changes' sizes, in the principal value whose axis lies nearest to that of HSE06's largest. DD-PBE0 has nearly HSE06's share of exact exchange in this host, so their agreement is little test.", "DD-PBE0": {"overlap_of_the_atoms'_spins": 0.99, "shells_with_the_same_sign_of_a": "7 of 7", "same_strongest_shell": true, "mean_change_in_the_largest_principal_value_percent": 1}, "r²SCAN": {"overlap_of_the_atoms'_spins": 0.9, "shells_with_the_same_sign_of_a": "7 of 7", "same_strongest_shell": true, "mean_change_in_the_largest_principal_value_percent": 9}, "PBEsol": {"overlap_of_the_atoms'_spins": 0.76, "shells_with_the_same_sign_of_a": "7 of 7", "same_strongest_shell": true, "mean_change_in_the_largest_principal_value_percent": 13}}, "host_crystal": {"space_group": "Ia-3", "primitive_cell_Å": ["5.0785 5.0785 5.0785", "5.0785 -5.0785 -5.0785", "-5.0785 5.0785 -5.0785"], "supercell_matrix": [[-1, 1, 0], [-1, -1, -2], [-1, -2, -1]], "nearest_image_Å": 14.4}, "run_times": ["a rough start in PBEsol or PBEsol+U, an HSE06 relaxation, and the couplings in HSE06 and then in the three other methods, in VASP (160 atoms): 16,021 s on 32 vCPUs (Intel Xeon)."]}